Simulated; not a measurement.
{"formula": "Ba3SnTeS4", "space_group": "Cmcm", "property": "lattice thermal conductivity", "of": {"temperature_K": 300}, "method": {"name": "the phonons' Boltzmann equation by relaxation times, with three-phonon and isotope scattering, and wave-like tunnelling between branches, on forces from r²SCAN+rVV10", "program": "The DFT code and phono3py 4.13, with our own scripts for the force constants", "known_error": "In our tests near 300 K, some in PBEsol, crystals that were too anharmonic for this method or had imaginary modes came out at 0.3 to 4 times the measured value."}, "notes": ["The crystal is taken as perfectly ordered, and any mixing of its elements on one kind of site, as in a solid solution, would usually lower the conductivity, and greatly if their masses differ widely.", "An element's sites are numbered in the order in which the structure lists them.", "Wavevectors q are in the reciprocal axes of the conventional cell.", "The values leave out spin–orbit coupling.", "The remaining notes are on the crystal's structure and ground state.", "The gap in r²SCAN+rVV10 is typically 20 to 30% too narrow, by our tests.", "With spin–orbit coupling a gap in r²SCAN+rVV10 is usually too narrow, so it needn't be nearer the real one than the gap without."], "caution": "Some of these results are doubtful; see the notes after them.", "values": {"conductivity_W_per_m_K": null}, "structure": {"cell": {"a": 6.968, "b": 16.442, "c": 9.795}, "sites": [["Ba", "4c", 0, 0.0498, 0.25], ["Ba", "8f", 0, 0.3456, 0.0164], ["Sn", "4c", 0, 0.8162, 0.25], ["Te", "4c", 0, 0.504, 0.25], ["S", "8f", 0, 0.1068, 0.5475], ["S", "8g", 0.2264, 0.2313, 0.25]], "relaxed_in": "r²SCAN+rVV10", "starting_structure": "a calculated one from the Open Quantum Materials Database"}, "ground_state": {"method": "r²SCAN+rVV10", "program": "dft", "energy_above_hull_meV_per_atom": 10, "magnetic_order": "none"}, "notes_on_the_results": {"notes": ["The conductivity isn't settled, since the fitted force constants give imaginary phonons, among them one of 5i cm⁻¹ at q = (0, 0, 1/6) (in the Brillouin zone of Cmcm), moving the atoms mostly along a, with 50% of its kinetic energy on Ba (33% on Ba2 and 17% on Ba1), 22% on S (13% on S1), 15% on Te and 13% on Sn, which may be the fit's error or a real instability.", "With the imaginary modes simply left out, phono3py gives 0.50 W/(m K) at 300 K, as a mean over directions, with principal values from 0.44 to 0.60. That is by relaxation times and tunnelling, and without four-phonon scattering. It may be far off, and counts as no value. In our test in DFT, five real crystals with modes of up to 110i cm⁻¹ came out at 0.3 to 1.9 times their measured conductivities.", "In its harmonic spectrum, by frozen waves, a mode at Γ or on the zone's boundary is too soft, beside the calculation's noise, to be sure of its frequency or that it's real."]}, "run_times": {"this_property": ["Drawing of randomly displaced supercells: 2 s on 4 vCPUs (AMD EPYC).", "r²SCAN+rVV10 single point, 82 runs: from 9 s (54 atoms, 4 k-points) to 46 s (90 atoms, 2×2×2 k-mesh) on 16 vCPUs (AMD EPYC), summing to 26 min.", "r²SCAN DFPT permittivity and Born charges with their ground state (18 atoms, 36 k-points, further k-points of its own for the field's response): 70 s on 16 vCPUs (AMD EPYC).", "phono3py, harmonic phonons, after a fit of force constants to given forces (18 atoms, 378 q-points): 52 s on 16 vCPUs (AMD EPYC).", "phono3py, phonon Boltzmann transport by relaxation times with three-phonon scattering, after a fit of force constants to given forces (18 atoms, 378 q-points): 2.5 min on 16 vCPUs (AMD EPYC).", "Together these used 8.2 vCPU-hours."]}}